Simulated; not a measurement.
{"material": "amorphous Co₇₅Si₁₅Nb₁₀", "nominal_atomic_percent": {"Co": 75.0, "Nb": 10.0, "Si": 15.0}, "how_its_cells_were_made": "The learned potential PET-OMat-S 1.0 cooled 4 melts of about 100 atoms (starting temperature 2000 to 2300 K) at 22 to 77 K/ps, with its pressure corrected to DFT's, to 45% of their starting temperature, and then to 300 K in a few ps. VASP, in r²SCAN at one k-point, with collinear spin from a ferromagnetic start, then relaxed each glass's atoms and volume at 0 K. So fast a quench leaves more disorder than a real glass has, and the composition may really crystallise or unmix.", "cell": "Number 2 of 4. One cell's values scatter about the glass's.", "atoms_in_the_cell": {"Co": 76, "Nb": 10, "Si": 15}, "structure": {"method": "A learned potential's quench, relaxed in r²SCAN by VASP.", "cubic_cell_side_angstrom": 10.549, "positions_angstrom": {"Co": [[1.09, 2.74, 0.3], [1.25, 10.22, 7.0], [4.19, 8.19, 5.02], [2.82, 8.05, 7.14], [7.08, 8.94, 0.95], [8.66, 2.97, 7.14], [7.65, 8.82, 9.24], [9.71, 1.44, 1.58], [4.39, 3.0, 8.58], [5.12, 0.72, 8.2], [3.02, 8.75, 2.57], [5.54, 4.81, 9.3], [1.12, 9.65, 9.34], [2.35, 6.81, 3.61], [0.86, 8.47, 1.09], [9.25, 9.56, 2.55], [8.16, 7.51, 3.4], [7.47, 0.4, 2.0], [6.65, 5.33, 3.13], [8.87, 5.42, 1.71], [0.79, 6.72, 5.57], [9.65, 5.38, 3.92], [6.05, 7.11, 9.7], [7.94, 4.52, 5.36], [4.91, 10.25, 1.63], [6.27, 4.21, 7.12], [2.85, 1.23, 9.76], [1.73, 7.33, 9.3], [1.86, 8.86, 4.95], [1.06, 2.97, 6.67], [3.36, 3.72, 0.26], [9.68, 10.14, 8.26], [5.44, 3.51, 2.16], [7.02, 4.47, 0.54], [2.97, 9.36, 0.28], [0.46, 8.06, 7.39], [5.8, 3.59, 4.71], [10.26, 3.74, 8.68], [9.69, 6.17, 8.05], [0.74, 1.46, 8.55], [5.22, 9.63, 9.87], [9.27, 7.65, 1.24], [8.86, 6.75, 5.63], [7.46, 2.25, 0.72], [0.96, 10.11, 3.0], [4.55, 6.26, 7.57], [9.07, 1.72, 9.39], [4.84, 7.96, 1.05], [3.49, 10.27, 6.15], [2.84, 0.74, 1.69], [6.78, 2.47, 8.81], [7.7, 10.38, 4.31], [4.87, 5.48, 1.0], [5.68, 10.49, 5.55], [9.98, 8.0, 9.58], [9.55, 1.04, 3.9], [3.51, 0.04, 3.89], [7.15, 8.46, 5.6], [0.16, 3.85, 2.32], [7.59, 1.98, 5.25], [9.92, 1.18, 6.43], [3.79, 4.01, 6.41], [2.9, 1.66, 7.22], [8.63, 8.26, 7.39], [8.27, 6.47, 9.98], [1.63, 5.45, 7.49], [9.94, 3.04, 4.83], [2.74, 6.8, 0.86], [7.16, 6.44, 7.6], [4.03, 4.75, 3.81], [3.1, 2.77, 2.56], [9.32, 10.02, 0.16], [1.47, 1.05, 5.07], [0.59, 6.23, 2.12], [2.1, 3.39, 8.76], [0.04, 7.8, 3.59]], "Nb": [[5.03, 1.83, 0.33], [8.08, 3.22, 2.98], [5.53, 8.62, 7.45], [9.8, 9.4, 5.38], [0.47, 5.46, 10.35], [1.56, 4.3, 4.51], [5.93, 8.89, 3.36], [5.92, 6.21, 5.33], [7.53, 0.39, 7.25], [5.59, 1.44, 3.41]], "Si": [[1.02, 1.88, 2.93], [0.92, 0.42, 0.56], [3.92, 7.72, 9.37], [3.24, 9.95, 8.44], [3.46, 2.37, 4.85], [3.2, 5.36, 9.28], [6.91, 6.74, 1.41], [3.13, 6.15, 5.69], [10.14, 4.77, 6.34], [4.55, 6.75, 2.99], [8.01, 4.5, 8.84], [5.44, 2.14, 6.48], [7.15, 0.37, 9.98], [2.42, 4.86, 2.04], [9.37, 3.49, 0.44]]}}, "density": {"method": "The volume that VASP's r²SCAN gave after the learned potential's quench.", "known_error": "Against 31 measured amorphous metals it was 3% high on average, and its root-mean-square error in a change was 9%.", "g_per_cm3": 8.25}}